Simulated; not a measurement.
{"material": "amorphous Sn₀.₉Si₀.₁O₂ on 4H-SiC", "family": "amorphous insulators on GaN and silicon carbide", "design": {"channel": "4H-SiC", "host": "Sn", "guest": "Si", "share": 0.1, "nitrogen": 0}, "what": "one periodic stack of amorphous Sn₀.₉Si₀.₁O₂ and 4H-SiC(0001), with two interfaces", "formula": "Sn31C120H24O80Si123", "method": "Quenched from the melt with the learned potential PET-MAD, and partly relaxed in r²SCAN with the channel's inner planes held. The barriers use this stack's line-up, HSE06 edges for the channel, and dielectric-dependent PBE0 edges for the vibrating glass. The channel is two mirrored halves, whose backs are capped with hydrogen and face each other across a gap.", "check_against_measurements": {"summary": "Barriers for holes were compared with 18 photoemission values from three groups, mostly of simple oxides on GaN. A change of insulator within one group's values was 0.63 eV off, against 1.03 eV for predicting no change, but among the metal oxides alone it was hardly better than predicting no change. Barriers for electrons failed the same check (1.6 eV off, no better than no change), and oxynitrides, the interface's own dipole and the other properties are unchecked.", "properties": {"barrier for holes": {"bar": "missed, with an error in a change of 0.63 eV, where 0.5 was allowed and predicting no change gives 1.03", "least_change_taken_as_resolved": "0.65 eV"}}, "failed": {"barrier for electrons": "an error in a change of 1.63 eV, against a bar of 0.50 and 1.60 for predicting no change"}}, "known_limit": "Against 12 measured cases on GaN and SiC, ten of this method's conduction edges were within about 0.8 eV, as often high as low. MgO's was about 3 eV too low, and that of an oxide of Al and Ti 1.5 eV too high. So a change in the barrier for electrons between insulators was no better than predicting none.", "caveats": ["By our own rule, a cell is partly crystallised if its cations' strongest Bragg peak is over half a perfect crystal's. Glassy ones have 0.15 to 0.4 of it, and some lie between.", "The hybrid's gaps of these glasses can miss those of real films by about 2 eV either way. Silica's is 9.9 eV against a measured 8.9 (Afanas'ev and Stesmans, 2000), and MgO's barriers on GaN are 2.3 eV for holes and 0.1 for electrons, against a measured 1.2 and 2.8 (Supardan and colleagues, 2019)."], "quench_ps": 14.1, "partly_crystallised": false, "strongest_bragg_peak_of_the_cations": 0.256, "barriers_ev": {"electrons": -2.181, "holes": 2.515}, "r2scan_gap_at_one_k_point_ev": 0.71, "largest_force_left_ev_angstrom": 0.642, "structure_from_learned_potential": {"lattice_angstrom": [[9.228, 5.328, 0.0], [-9.228, 5.328, 0.0], [0.0, 0.0, 46.768]], "sites_fractional": [["Si", 0.0008, 0.5057, 0.5886], ["Si", 0.1641, 0.8328, 0.5876], ["Si", 0.9993, 0.0011, 0.5856], ["Si", 0.1668, 0.3364, 0.5835], ["Si", 0.331, 0.6617, 0.5887], ["Si", 0.3316, 0.1674, 0.586], ["Si", 0.5041, 0.5013, 0.5863], ["Si", 0.6684, 0.8319, 0.587], ["Si", 0.5005, 0.9977, 0.5869], ["Si", 0.6625, 0.3289, 0.5861], ["Si", 0.8322, 0.666, 0.5851], ["Si", 0.8357, 0.1698, 0.5846], ["C", 0.1679, 0.668, 0.5737], ["C", 0.3327, 0.9999, 0.5739], ["C", 0.1665, 0.1674, 0.5719], ["C", 0.3368, 0.5015, 0.5726], ["C", 0.4984, 0.8297, 0.574], ["C", 0.4984, 0.3325, 0.5725], ["C", 0.6671, 0.6666, 0.572], ["C", 0.8327, 0.0002, 0.5723], ["C", 0.6655, 0.1649, 0.5721], ["C", 0.8317, 0.4978, 0.5733], ["C", 0.9995, 0.8335, 0.5724], ["C", 0.0007, 0.3391, 0.5722], ["Si", 0.167, 0.6668, 0.5332], ["Si", 0.3331, 0.9996, 0.5329], ["Si", 0.1667, 0.1666, 0.5319], ["Si", 0.3345, 0.5011, 0.5323], ["Si", 0.4993, 0.8323, 0.5331], ["Si", 0.4996, 0.3333, 0.5323], ["Si", 0.6666, 0.6667, 0.5321], ["Si", 0.8328, 0.9995, 0.5323], ["Si", 0.6662, 0.1662, 0.5322], ["Si", 0.8334, 0.4994, 0.5327], ["Si", 1.0, 0.8332, 0.5323], ["Si", 0.9999, 0.3352, 0.5322], ["C", 0.1667, 0.5, 0.5188], ["C", 0.3333, 0.8333, 0.5188], ["C", 0.1667, 1.0, 0.5188], ["C", 0.3333, 0.3333, 0.5188], ["C", 0.5, 0.6667, 0.5188], ["C", 0.5, 0.1667, 0.5188], ["C", 0.6667, 0.5, 0.5188], ["C", 0.8333, 0.8333, 0.5188], ["C", 0.6667, 1.0, 0.5188], ["C", 0.8333, 0.3333, 0.5188], ["C", 0.0, 0.6667, 0.5188], ["C", 0.0, 0.1667, 0.5188], ["Si", 0.1667, 0.5, 0.4783], ["Si", 0.3333, 0.8333, 0.4783], ["Si", 0.1667, 1.0, 0.4783], ["Si", 0.3333, 0.3333, 0.4783], ["Si", 0.5, 0.6667, 0.4783], ["Si", 0.5, 0.1667, 0.4783], ["Si", 0.6667, 0.5, 0.4783], ["Si", 0.8333, 0.8333, 0.4783], ["Si", 0.6667, 1.0, 0.4783], ["Si", 0.8333, 0.3333, 0.4783], ["Si", 0.0, 0.6667, 0.4783], ["Si", 0.0, 0.1667, 0.4783], ["C", 0.1667, 0.6667, 0.4648], ["C", 0.3333, 0.0, 0.4648], ["C", 0.1667, 0.1667, 0.4648], ["C", 0.3333, 0.5, 0.4648], ["C", 0.5, 0.8333, 0.4648], ["C", 0.5, 0.3333, 0.4648], ["C", 0.6667, 0.6667, 0.4648], ["C", 0.8333, 0.0, 0.4648], ["C", 0.6667, 0.1667, 0.4648], ["C", 0.8333, 0.5, 0.4648], ["C", 0.0, 0.8333, 0.4648], ["C", 0.0, 0.3333, 0.4648], ["Si", 0.1667, 0.6667, 0.4244], ["Si", 0.3333, 0.0, 0.4244], ["Si", 0.1667, 0.1667, 0.4244], ["Si", 0.3333, 0.5, 0.4244], ["Si", 0.5, 0.8333, 0.4244], ["Si", 0.5, 0.3333, 0.4244], ["Si", 0.6667, 0.6667, 0.4244], ["Si", 0.8333, 0.0, 0.4244], ["Si", 0.6667, 0.1667, 0.4244], ["Si", 0.8333, 0.5, 0.4244], ["Si", 0.0, 0.8333, 0.4244], ["Si", 0.0, 0.3333, 0.4244], ["C", 1.0, 0.5, 0.4111], ["C", 0.1667, 0.8333, 0.4111], ["C", 0.0, 0.0, 0.4111], ["C", 0.1667, 0.3333, 0.4111], ["C", 0.3333, 0.6667, 0.4111], ["C", 0.3333, 0.1667, 0.4111], ["C", 0.5, 0.5, 0.4111], ["C", 0.6667, 0.8333, 0.4111], ["C", 0.5, 1.0, 0.4111], ["C", 0.6667, 0.3333, 0.4111], ["C", 0.8333, 0.6667, 0.4111], ["C", 0.8333, 0.1667, 0.4111], ["Si", 1.0, 0.5, 0.3706], ["Si", 0.1667, 0.8333, 0.3706], ["Si", 0.0, 0.0, 0.3706], ["Si", 0.1667, 0.3333, 0.3706], ["Si", 0.3333, 0.6667, 0.3706], ["Si", 0.3333, 0.1667, 0.3706], ["Si", 0.5, 0.5, 0.3706], ["Si", 0.6667, 0.8333, 0.3706], ["Si", 0.5, 1.0, 0.3706], ["Si", 0.6667, 0.3333, 0.3706], ["Si", 0.8333, 0.6667, 0.3706], ["Si", 0.8333, 0.1667, 0.3706], ["C", 0.1667, 0.6667, 0.3571], ["C", 0.3333, 0.0, 0.3571], ["C", 0.1667, 0.1667, 0.3571], ["C", 0.3333, 0.5, 0.3571], ["C", 0.5, 0.8333, 0.3571], ["C", 0.5, 0.3333, 0.3571], ["C", 0.6667, 0.6667, 0.3571], ["C", 0.8333, 0.0, 0.3571], ["C", 0.6667, 0.1667, 0.3571], ["C", 0.8333, 0.5, 0.3571], ["C", 0.0, 0.8333, 0.3571], ["C", 0.0, 0.3333, 0.3571], ["H", 0.1667, 0.6667, 0.3343], ["H", 0.3333, 0.0, 0.3343], ["H", 0.1667, 0.1667, 0.3343], ["H", 0.3333, 0.5, 0.3343], ["H", 0.5, 0.8333, 0.3343], ["H", 0.5, 0.3333, 0.3343], ["H", 0.6667, 0.6667, 0.3343], ["H", 0.8333, 0.0, 0.3343], ["H", 0.6667, 0.1667, 0.3343], ["H", 0.8333, 0.5, 0.3343], ["H", 0.0, 0.8333, 0.3343], ["H", 0.0, 0.3333, 0.3343], ["Si", 0.9967, 0.4995, 0.9995], ["Si", 0.1669, 0.8351, 0.9992], ["Si", 0.0023, 0.0029, 0.0003], ["Si", 0.1643, 0.3345, 0.0011], ["Si", 0.3362, 0.6673, 0.9987], ["Si", 0.3332, 0.1695, 0.9995], ["Si", 0.4978, 0.5043, 0.9986], ["Si", 0.6702, 0.8395, 0.0], ["Si", 0.5003, 0.002, 0.9992], ["Si", 0.6659, 0.3373, 0.999], ["Si", 0.835, 0.6694, 1.0], ["Si", 0.8351, 0.1707, 0.0005], ["C", 0.1673, 0.667, 0.0118], ["C", 0.3337, 0.002, 0.0132], ["C", 0.168, 0.1692, 0.0138], ["C", 0.3331, 0.5019, 0.0136], ["C", 0.4999, 0.8351, 0.0129], ["C", 0.4995, 0.3376, 0.0124], ["C", 0.6664, 0.6689, 0.0127], ["C", 0.8358, 0.0043, 0.0141], ["C", 0.6663, 0.1694, 0.0126], ["C", 0.8329, 0.5016, 0.0134], ["C", 0.0014, 0.8352, 0.0134], ["C", 0.999, 0.3364, 0.0142], ["Si", 0.1669, 0.6666, 0.0531], ["Si", 0.3333, 0.0003, 0.0535], ["Si", 0.167, 0.1669, 0.0538], ["Si", 0.3337, 0.5006, 0.0537], ["Si", 0.4997, 0.8335, 0.0534], ["Si", 0.4999, 0.3344, 0.0532], ["Si", 0.6663, 0.6667, 0.0533], ["Si", 0.8338, 0.0007, 0.0539], ["Si", 0.6664, 0.1671, 0.0533], ["Si", 0.8332, 0.5, 0.0536], ["Si", 0.0003, 0.8336, 0.0536], ["Si", 0.9996, 0.3339, 0.0541], ["C", 0.1667, 0.5, 0.0672], ["C", 0.3333, 0.8333, 0.0672], ["C", 0.1667, 1.0, 0.0672], ["C", 0.3333, 0.3333, 0.0672], ["C", 0.5, 0.6667, 0.0672], ["C", 0.5, 0.1667, 0.0672], ["C", 0.6667, 0.5, 0.0672], ["C", 0.8333, 0.8333, 0.0672], ["C", 0.6667, 1.0, 0.0672], ["C", 0.8333, 0.3333, 0.0672], ["C", 0.0, 0.6667, 0.0672], ["C", 0.0, 0.1667, 0.0672], ["Si", 0.1667, 0.5, 0.1077], ["Si", 0.3333, 0.8333, 0.1077], ["Si", 0.1667, 1.0, 0.1077], ["Si", 0.3333, 0.3333, 0.1077], ["Si", 0.5, 0.6667, 0.1077], ["Si", 0.5, 0.1667, 0.1077], ["Si", 0.6667, 0.5, 0.1077], ["Si", 0.8333, 0.8333, 0.1077], ["Si", 0.6667, 1.0, 0.1077], ["Si", 0.8333, 0.3333, 0.1077], ["Si", 0.0, 0.6667, 0.1077], ["Si", 0.0, 0.1667, 0.1077], ["C", 0.1667, 0.6667, 0.1212], ["C", 0.3333, 0.0, 0.1212], ["C", 0.1667, 0.1667, 0.1212], ["C", 0.3333, 0.5, 0.1212], ["C", 0.5, 0.8333, 0.1212], ["C", 0.5, 0.3333, 0.1212], ["C", 0.6667, 0.6667, 0.1212], ["C", 0.8333, 0.0, 0.1212], ["C", 0.6667, 0.1667, 0.1212], ["C", 0.8333, 0.5, 0.1212], ["C", 0.0, 0.8333, 0.1212], ["C", 0.0, 0.3333, 0.1212], ["Si", 0.1667, 0.6667, 0.1615], ["Si", 0.3333, 0.0, 0.1615], ["Si", 0.1667, 0.1667, 0.1615], ["Si", 0.3333, 0.5, 0.1615], ["Si", 0.5, 0.8333, 0.1615], ["Si", 0.5, 0.3333, 0.1615], ["Si", 0.6667, 0.6667, 0.1615], ["Si", 0.8333, 0.0, 0.1615], ["Si", 0.6667, 0.1667, 0.1615], ["Si", 0.8333, 0.5, 0.1615], ["Si", 0.0, 0.8333, 0.1615], ["Si", 0.0, 0.3333, 0.1615], ["C", 1.0, 0.5, 0.1749], ["C", 0.1667, 0.8333, 0.1749], ["C", 0.0, 0.0, 0.1749], ["C", 0.1667, 0.3333, 0.1749], ["C", 0.3333, 0.6667, 0.1749], ["C", 0.3333, 0.1667, 0.1749], ["C", 0.5, 0.5, 0.1749], ["C", 0.6667, 0.8333, 0.1749], ["C", 0.5, 1.0, 0.1749], ["C", 0.6667, 0.3333, 0.1749], ["C", 0.8333, 0.6667, 0.1749], ["C", 0.8333, 0.1667, 0.1749], ["Si", 1.0, 0.5, 0.2154], ["Si", 0.1667, 0.8333, 0.2154], ["Si", 0.0, 0.0, 0.2154], ["Si", 0.1667, 0.3333, 0.2154], ["Si", 0.3333, 0.6667, 0.2154], ["Si", 0.3333, 0.1667, 0.2154], ["Si", 0.5, 0.5, 0.2154], ["Si", 0.6667, 0.8333, 0.2154], ["Si", 0.5, 1.0, 0.2154], ["Si", 0.6667, 0.3333, 0.2154], ["Si", 0.8333, 0.6667, 0.2154], ["Si", 0.8333, 0.1667, 0.2154], ["C", 0.1667, 0.6667, 0.2288], ["C", 0.3333, 0.0, 0.2288], ["C", 0.1667, 0.1667, 0.2288], ["C", 0.3333, 0.5, 0.2288], ["C", 0.5, 0.8333, 0.2288], ["C", 0.5, 0.3333, 0.2288], ["C", 0.6667, 0.6667, 0.2288], ["C", 0.8333, 0.0, 0.2288], ["C", 0.6667, 0.1667, 0.2288], ["C", 0.8333, 0.5, 0.2288], ["C", 0.0, 0.8333, 0.2288], ["C", 0.0, 0.3333, 0.2288], ["H", 0.1667, 0.6667, 0.2517], ["H", 0.3333, 0.0, 0.2517], ["H", 0.1667, 0.1667, 0.2517], ["H", 0.3333, 0.5, 0.2517], ["H", 0.5, 0.8333, 0.2517], ["H", 0.5, 0.3333, 0.2517], ["H", 0.6667, 0.6667, 0.2517], ["H", 0.8333, 0.0, 0.2517], ["H", 0.6667, 0.1667, 0.2517], ["H", 0.8333, 0.5, 0.2517], ["H", 0.0, 0.8333, 0.2517], ["H", 0.0, 0.3333, 0.2517], ["O", 0.6058, 0.8009, 0.7488], ["O", 0.7924, 0.8951, 0.9107], ["Sn", 0.0344, 0.7157, 0.7694], ["O", 0.8415, 0.6706, 0.9654], ["O", 0.955, 0.5549, 0.7372], ["Sn", 0.4503, 0.0493, 0.8657], ["O", 0.4885, 0.5165, 0.9632], ["Sn", 0.5177, 0.1483, 0.7087], ["O", 0.4134, 0.8283, 0.7959], ["O", 0.2926, 0.1119, 0.8558], ["O", 0.4192, 0.1194, 0.7996], ["O", 0.0542, 0.0397, 0.6779], ["O", 0.6817, 0.3374, 0.7239], ["O", 0.845, 0.1819, 0.6191], ["Sn", 0.2309, 0.4854, 0.6535], ["O", 0.9809, 0.4876, 0.9639], ["O", 0.5073, 0.998, 0.6217], ["O", 0.6137, 0.225, 0.6705], ["O", 0.0857, 0.544, 0.8527], ["O", 0.8186, 0.9242, 0.7121], ["Sn", 0.2165, 0.0632, 0.8157], ["O", 0.152, 0.3046, 0.8717], ["Sn", 0.3326, 0.0044, 0.9448], ["O", 0.3232, 0.6408, 0.6235], ["O", 0.5579, 0.9529, 0.878], ["O", 0.0808, 0.0545, 0.8981], ["Sn", 0.8494, 0.0134, 0.9444], ["O", 0.8164, 0.5671, 0.8448], ["Sn", 0.3706, 0.9554, 0.768], ["Sn", 0.1358, 0.6654, 0.7081], ["O", 0.9617, 0.1951, 0.9159], ["Sn", 0.1291, 0.9268, 0.8766], ["O", 0.8067, 0.4082, 0.9064], ["O", 0.3263, 0.9993, 0.9031], ["O", 0.8303, 0.6657, 0.6203], ["Sn", 0.4843, 0.3074, 0.6508], ["O", 0.1733, 0.2005, 0.7975], ["O", 0.3589, 0.1528, 0.6849], ["O", 0.0219, 0.9067, 0.8378], ["O", 0.8576, 0.723, 0.7853], ["O", 0.3327, 0.1666, 0.9645], ["Sn", 0.2265, 0.5098, 0.8785], ["Sn", 0.8208, 0.7357, 0.8283], ["O", 0.248, 0.593, 0.6888], ["O", 0.4962, 0.0032, 0.964], ["O", 0.2244, 0.7668, 0.7453], ["Sn", 0.6738, 0.6779, 0.649], ["O", 0.6769, 0.8248, 0.6214], ["Sn", 0.0574, 0.3871, 0.938], ["Sn", 0.9402, 0.1328, 0.6973], ["O", 0.3473, 0.6584, 0.9633], ["O", 0.1547, 0.8352, 0.6223], ["Sn", 0.9998, 0.6962, 0.6483], ["O", 0.0068, 0.0108, 0.62], ["Sn", 0.6315, 0.2091, 0.8084], ["Sn", 0.6124, 0.8679, 0.7035], ["O", 0.6915, 0.8184, 0.8173], ["Sn", 0.6372, 0.9186, 0.7847], ["O", 0.1511, 0.8319, 0.6854], ["Sn", 0.9332, 0.5497, 0.8767], ["Sn", 0.0397, 0.18, 0.7672], ["Sn", 0.2457, 0.6977, 0.8253], ["O", 0.8421, 0.1958, 0.7246], ["Sn", 0.7811, 0.5098, 0.9385], ["O", 0.1001, 0.1529, 0.7281], ["O", 0.017, 0.8507, 0.7374], ["O", 0.3233, 0.176, 0.6218], ["O", 0.1725, 0.8384, 0.9642], ["O", 0.7079, 0.6161, 0.7313], ["O", 0.0039, 0.0057, 0.9657], ["O", 0.8554, 0.7259, 0.673], ["O", 0.624, 0.4838, 0.6715], ["O", 0.8575, 0.99, 0.7732], ["Si", 0.6805, 0.7281, 0.903], ["O", 0.605, 0.231, 0.8495], ["O", 0.3453, 0.0752, 0.737], ["O", 0.2689, 0.8671, 0.8496], ["O", 0.6633, 0.3448, 0.9643], ["O", 0.0486, 0.2847, 0.667], ["O", 0.6791, 0.8556, 0.9657], ["O", 0.0092, 0.342, 0.7718], ["O", 0.1636, 0.3375, 0.6182], ["O", 0.5965, 0.0757, 0.7674], ["O", 0.011, 0.7418, 0.895], ["O", 0.7599, 0.3755, 0.7858], ["O", 0.8481, 0.1781, 0.9653], ["O", 0.1787, 0.9092, 0.7872], ["Sn", 0.1684, 0.0086, 0.709], ["Sn", 0.7771, 0.5396, 0.7019], ["O", 0.4852, 0.948, 0.7112], ["O", 0.6938, 0.7506, 0.8676], ["O", 0.1574, 0.3341, 0.9667], ["O", 0.5488, 0.7078, 0.6767], ["O", 0.7071, 0.5987, 0.9112], ["Sn", 0.8425, 0.3389, 0.7511], ["Si", 0.4147, 0.5842, 0.9415], ["Si", 0.024, 0.1579, 0.8854], ["O", 0.0053, 0.5267, 0.6235], ["O", 0.7415, 0.0389, 0.6739], ["O", 0.2805, 0.4706, 0.9207], ["O", 0.5242, 0.5031, 0.6214], ["O", 0.0843, 0.5203, 0.9058], ["O", 0.8979, 0.0861, 0.8617], ["Sn", 0.811, 0.8106, 0.7477], ["O", 0.6411, 0.3056, 0.6208], ["O", 0.3645, 0.6364, 0.8489], ["O", 0.9528, 0.5462, 0.6815], ["Sn", 0.6988, 0.9389, 0.8536], ["Sn", 0.1411, 0.1729, 0.6447], ["Sn", 0.6809, 0.1303, 0.6438], ["O", 0.0832, 0.6183, 0.7988], ["O", 0.5235, 0.6892, 0.9168], ["O", 0.3191, 0.3551, 0.6614], ["O", 0.6879, 0.0566, 0.8188]]}, "structure_after_r2scan": {"lattice_angstrom": [[9.228, 5.328, 0.0], [-9.228, 5.328, 0.0], [0.0, 0.0, 46.768]], "sites_fractional": [["Si", 0.9983, 0.5034, 0.5878], ["Si", 0.1626, 0.8311, 0.5874], ["Si", 0.9977, 0.9999, 0.5856], ["Si", 0.1662, 0.3347, 0.5853], ["Si", 0.331, 0.6634, 0.588], ["Si", 0.3299, 0.1641, 0.5855], ["Si", 0.4988, 0.501, 0.5858], ["Si", 0.6669, 0.8335, 0.5868], ["Si", 0.4978, 0.9968, 0.5857], ["Si", 0.6602, 0.3295, 0.5862], ["Si", 0.8321, 0.6653, 0.5843], ["Si", 0.8326, 0.1678, 0.5855], ["C", 0.1667, 0.667, 0.5736], ["C", 0.3306, 0.9978, 0.5734], ["C", 0.1651, 0.1667, 0.5724], ["C", 0.333, 0.5002, 0.5728], ["C", 0.4982, 0.8297, 0.5734], ["C", 0.4957, 0.333, 0.5727], ["C", 0.6653, 0.6666, 0.5729], ["C", 0.8313, 0.9994, 0.5724], ["C", 0.6642, 0.1654, 0.5723], ["C", 0.8299, 0.497, 0.5728], ["C", 0.9985, 0.8329, 0.5724], ["C", 0.9996, 0.3361, 0.5735], ["Si", 0.1669, 0.6668, 0.5329], ["Si", 0.3326, 0.9991, 0.5325], ["Si", 0.1665, 0.1668, 0.5321], ["Si", 0.3333, 0.5003, 0.5323], ["Si", 0.4996, 0.8323, 0.5327], ["Si", 0.4989, 0.3332, 0.5322], ["Si", 0.6663, 0.6669, 0.5321], ["Si", 0.8325, 0.9994, 0.5322], ["Si", 0.6662, 0.1665, 0.5322], ["Si", 0.833, 0.499, 0.5324], ["Si", 0.0001, 0.8333, 0.5322], ["Si", 0.9999, 0.3343, 0.5325], ["C", 0.1667, 0.5, 0.5188], ["C", 0.3333, 0.8333, 0.5188], ["C", 0.1667, 1.0, 0.5188], ["C", 0.3333, 0.3333, 0.5188], ["C", 0.5, 0.6667, 0.5188], ["C", 0.5, 0.1667, 0.5188], ["C", 0.6667, 0.5, 0.5188], ["C", 0.8333, 0.8333, 0.5188], ["C", 0.6667, 1.0, 0.5188], ["C", 0.8333, 0.3333, 0.5188], ["C", 0.0, 0.6667, 0.5188], ["C", 0.0, 0.1667, 0.5188], ["Si", 0.1667, 0.5, 0.4783], ["Si", 0.3333, 0.8333, 0.4783], ["Si", 0.1667, 1.0, 0.4783], ["Si", 0.3333, 0.3333, 0.4783], ["Si", 0.5, 0.6667, 0.4783], ["Si", 0.5, 0.1667, 0.4783], ["Si", 0.6667, 0.5, 0.4783], ["Si", 0.8333, 0.8333, 0.4783], ["Si", 0.6667, 1.0, 0.4783], ["Si", 0.8333, 0.3333, 0.4783], ["Si", 0.0, 0.6667, 0.4783], ["Si", 0.0, 0.1667, 0.4783], ["C", 0.1667, 0.6667, 0.4648], ["C", 0.3333, 0.0, 0.4648], ["C", 0.1667, 0.1667, 0.4648], ["C", 0.3333, 0.5, 0.4648], ["C", 0.5, 0.8333, 0.4648], ["C", 0.5, 0.3333, 0.4648], ["C", 0.6667, 0.6667, 0.4648], ["C", 0.8333, 0.0, 0.4648], ["C", 0.6667, 0.1667, 0.4648], ["C", 0.8333, 0.5, 0.4648], ["C", 0.0, 0.8333, 0.4648], ["C", 0.0, 0.3333, 0.4648], ["Si", 0.1667, 0.6667, 0.4244], ["Si", 0.3333, 0.0, 0.4244], ["Si", 0.1667, 0.1667, 0.4244], ["Si", 0.3333, 0.5, 0.4244], ["Si", 0.5, 0.8333, 0.4244], ["Si", 0.5, 0.3333, 0.4244], ["Si", 0.6667, 0.6667, 0.4244], ["Si", 0.8333, 0.0, 0.4244], ["Si", 0.6667, 0.1667, 0.4244], ["Si", 0.8333, 0.5, 0.4244], ["Si", 0.0, 0.8333, 0.4244], ["Si", 0.0, 0.3333, 0.4244], ["C", 1.0, 0.5, 0.4111], ["C", 0.1667, 0.8333, 0.4111], ["C", 0.0, 0.0, 0.4111], ["C", 0.1667, 0.3333, 0.4111], ["C", 0.3333, 0.6667, 0.4111], ["C", 0.3333, 0.1667, 0.4111], ["C", 0.5, 0.5, 0.4111], ["C", 0.6667, 0.8333, 0.4111], ["C", 0.5, 1.0, 0.4111], ["C", 0.6667, 0.3333, 0.4111], ["C", 0.8333, 0.6667, 0.4111], ["C", 0.8333, 0.1667, 0.4111], ["Si", 1.0, 0.5, 0.3706], ["Si", 0.1667, 0.8333, 0.3706], ["Si", 0.0, 0.0, 0.3706], ["Si", 0.1667, 0.3333, 0.3706], ["Si", 0.3333, 0.6667, 0.3706], ["Si", 0.3333, 0.1667, 0.3706], ["Si", 0.5, 0.5, 0.3706], ["Si", 0.6667, 0.8333, 0.3706], ["Si", 0.5, 1.0, 0.3706], ["Si", 0.6667, 0.3333, 0.3706], ["Si", 0.8333, 0.6667, 0.3706], ["Si", 0.8333, 0.1667, 0.3706], ["C", 0.1667, 0.6667, 0.3571], ["C", 0.3333, 0.0, 0.3571], ["C", 0.1667, 0.1667, 0.3571], ["C", 0.3333, 0.5, 0.3571], ["C", 0.5, 0.8333, 0.3571], ["C", 0.5, 0.3333, 0.3571], ["C", 0.6667, 0.6667, 0.3571], ["C", 0.8333, 0.0, 0.3571], ["C", 0.6667, 0.1667, 0.3571], ["C", 0.8333, 0.5, 0.3571], ["C", 0.0, 0.8333, 0.3571], ["C", 0.0, 0.3333, 0.3571], ["H", 0.1667, 0.6667, 0.3343], ["H", 0.3333, 0.0, 0.3343], ["H", 0.1667, 0.1667, 0.3343], ["H", 0.3333, 0.5, 0.3343], ["H", 0.5, 0.8333, 0.3343], ["H", 0.5, 0.3333, 0.3343], ["H", 0.6667, 0.6667, 0.3343], ["H", 0.8333, 0.0, 0.3343], ["H", 0.6667, 0.1667, 0.3343], ["H", 0.8333, 0.5, 0.3343], ["H", 0.0, 0.8333, 0.3343], ["H", 0.0, 0.3333, 0.3343], ["Si", 0.9952, 0.4996, 0.0006], ["Si", 0.1661, 0.8329, 0.9993], ["Si", 0.003, 0.0022, 0.0006], ["Si", 0.1627, 0.335, 0.9993], ["Si", 0.338, 0.6638, 0.9975], ["Si", 0.3326, 0.1679, 0.9994], ["Si", 0.4987, 0.5007, 0.9996], ["Si", 0.6687, 0.8377, 0.0005], ["Si", 0.4995, 0.9992, 0.9994], ["Si", 0.6635, 0.3326, 0.0003], ["Si", 0.8334, 0.6692, 0.0008], ["Si", 0.8339, 0.1684, 0.0006], ["C", 0.1684, 0.6654, 0.0112], ["C", 0.333, 0.0003, 0.013], ["C", 0.1679, 0.1703, 0.013], ["C", 0.332, 0.4988, 0.013], ["C", 0.4986, 0.8326, 0.0127], ["C", 0.4985, 0.3343, 0.013], ["C", 0.6656, 0.6681, 0.0132], ["C", 0.8355, 0.003, 0.0139], ["C", 0.6659, 0.1661, 0.0128], ["C", 0.8309, 0.5005, 0.0139], ["C", 0.0014, 0.8343, 0.0135], ["C", 0.9978, 0.3349, 0.0137], ["Si", 0.1676, 0.6664, 0.053], ["Si", 0.3331, 1.0, 0.0535], ["Si", 0.1673, 0.1677, 0.0535], ["Si", 0.333, 0.4998, 0.0534], ["Si", 0.4991, 0.8327, 0.0534], ["Si", 0.4993, 0.3335, 0.0536], ["Si", 0.6662, 0.6667, 0.0536], ["Si", 0.8337, 0.0006, 0.054], ["Si", 0.6664, 0.1663, 0.0536], ["Si", 0.8327, 0.4999, 0.054], ["Si", 0.0005, 0.8336, 0.0538], ["Si", 0.9995, 0.3334, 0.054], ["C", 0.1667, 0.5, 0.0672], ["C", 0.3333, 0.8333, 0.0672], ["C", 0.1667, 1.0, 0.0672], ["C", 0.3333, 0.3333, 0.0672], ["C", 0.5, 0.6667, 0.0672], ["C", 0.5, 0.1667, 0.0672], ["C", 0.6667, 0.5, 0.0672], ["C", 0.8333, 0.8333, 0.0672], ["C", 0.6667, 1.0, 0.0672], ["C", 0.8333, 0.3333, 0.0672], ["C", 0.0, 0.6667, 0.0672], ["C", 0.0, 0.1667, 0.0672], ["Si", 0.1667, 0.5, 0.1077], ["Si", 0.3333, 0.8333, 0.1077], ["Si", 0.1667, 1.0, 0.1077], ["Si", 0.3333, 0.3333, 0.1077], ["Si", 0.5, 0.6667, 0.1077], ["Si", 0.5, 0.1667, 0.1077], ["Si", 0.6667, 0.5, 0.1077], ["Si", 0.8333, 0.8333, 0.1077], ["Si", 0.6667, 1.0, 0.1077], ["Si", 0.8333, 0.3333, 0.1077], ["Si", 0.0, 0.6667, 0.1077], ["Si", 0.0, 0.1667, 0.1077], ["C", 0.1667, 0.6667, 0.1212], ["C", 0.3333, 0.0, 0.1212], ["C", 0.1667, 0.1667, 0.1212], ["C", 0.3333, 0.5, 0.1212], ["C", 0.5, 0.8333, 0.1212], ["C", 0.5, 0.3333, 0.1212], ["C", 0.6667, 0.6667, 0.1212], ["C", 0.8333, 0.0, 0.1212], ["C", 0.6667, 0.1667, 0.1212], ["C", 0.8333, 0.5, 0.1212], ["C", 0.0, 0.8333, 0.1212], ["C", 0.0, 0.3333, 0.1212], ["Si", 0.1667, 0.6667, 0.1615], ["Si", 0.3333, 0.0, 0.1615], ["Si", 0.1667, 0.1667, 0.1615], ["Si", 0.3333, 0.5, 0.1615], ["Si", 0.5, 0.8333, 0.1615], ["Si", 0.5, 0.3333, 0.1615], ["Si", 0.6667, 0.6667, 0.1615], ["Si", 0.8333, 0.0, 0.1615], ["Si", 0.6667, 0.1667, 0.1615], ["Si", 0.8333, 0.5, 0.1615], ["Si", 0.0, 0.8333, 0.1615], ["Si", 0.0, 0.3333, 0.1615], ["C", 1.0, 0.5, 0.1749], ["C", 0.1667, 0.8333, 0.1749], ["C", 0.0, 0.0, 0.1749], ["C", 0.1667, 0.3333, 0.1749], ["C", 0.3333, 0.6667, 0.1749], ["C", 0.3333, 0.1667, 0.1749], ["C", 0.5, 0.5, 0.1749], ["C", 0.6667, 0.8333, 0.1749], ["C", 0.5, 1.0, 0.1749], ["C", 0.6667, 0.3333, 0.1749], ["C", 0.8333, 0.6667, 0.1749], ["C", 0.8333, 0.1667, 0.1749], ["Si", 1.0, 0.5, 0.2154], ["Si", 0.1667, 0.8333, 0.2154], ["Si", 0.0, 0.0, 0.2154], ["Si", 0.1667, 0.3333, 0.2154], ["Si", 0.3333, 0.6667, 0.2154], ["Si", 0.3333, 0.1667, 0.2154], ["Si", 0.5, 0.5, 0.2154], ["Si", 0.6667, 0.8333, 0.2154], ["Si", 0.5, 1.0, 0.2154], ["Si", 0.6667, 0.3333, 0.2154], ["Si", 0.8333, 0.6667, 0.2154], ["Si", 0.8333, 0.1667, 0.2154], ["C", 0.1667, 0.6667, 0.2288], ["C", 0.3333, 0.0, 0.2288], ["C", 0.1667, 0.1667, 0.2288], ["C", 0.3333, 0.5, 0.2288], ["C", 0.5, 0.8333, 0.2288], ["C", 0.5, 0.3333, 0.2288], ["C", 0.6667, 0.6667, 0.2288], ["C", 0.8333, 0.0, 0.2288], ["C", 0.6667, 0.1667, 0.2288], ["C", 0.8333, 0.5, 0.2288], ["C", 0.0, 0.8333, 0.2288], ["C", 0.0, 0.3333, 0.2288], ["H", 0.1667, 0.6667, 0.2517], ["H", 0.3333, 0.0, 0.2517], ["H", 0.1667, 0.1667, 0.2517], ["H", 0.3333, 0.5, 0.2517], ["H", 0.5, 0.8333, 0.2517], ["H", 0.5, 0.3333, 0.2517], ["H", 0.6667, 0.6667, 0.2517], ["H", 0.8333, 0.0, 0.2517], ["H", 0.6667, 0.1667, 0.2517], ["H", 0.8333, 0.5, 0.2517], ["H", 0.0, 0.8333, 0.2517], ["H", 0.0, 0.3333, 0.2517], ["O", 0.606, 0.728, 0.7495], ["O", 0.8305, 0.8626, 0.9141], ["Sn", 0.0458, 0.6503, 0.7686], ["O", 0.837, 0.6696, 0.966], ["O", 0.9681, 0.485, 0.7379], ["Sn", 0.4518, 0.0104, 0.866], ["O", 0.4945, 0.5049, 0.9643], ["Sn", 0.5258, 0.0854, 0.7052], ["O", 0.4235, 0.7693, 0.792], ["O", 0.2972, 0.0765, 0.8538], ["O", 0.4277, 0.0651, 0.7954], ["O", 0.0687, 0.9885, 0.676], ["O", 0.6967, 0.2691, 0.7207], ["O", 0.8331, 0.1679, 0.6203], ["Sn", 0.3183, 0.4997, 0.6505], ["O", 0.9704, 0.488, 0.9649], ["O", 0.498, 0.991, 0.6207], ["O", 0.6157, 0.1501, 0.6664], ["O", 0.1174, 0.5491, 0.8568], ["O", 0.8127, 0.8485, 0.7122], ["Sn", 0.2282, 0.998, 0.8138], ["O", 0.1263, 0.2911, 0.8701], ["Sn", 0.3332, 0.9998, 0.9454], ["O", 0.3295, 0.6498, 0.6233], ["O", 0.5606, 0.9157, 0.8789], ["O", 0.1023, 0.0649, 0.8984], ["Sn", 0.8467, 0.995, 0.9443], ["O", 0.8354, 0.5348, 0.8496], ["Sn", 0.384, 0.897, 0.7638], ["Sn", 0.1359, 0.6042, 0.7061], ["O", 0.9415, 0.1681, 0.9145], ["Sn", 0.1307, 0.9232, 0.8785], ["O", 0.8443, 0.3953, 0.9135], ["O", 0.3312, 0.9814, 0.903], ["O", 0.833, 0.6653, 0.6199], ["Sn", 0.4863, 0.2423, 0.6508], ["O", 0.1689, 0.1208, 0.7943], ["O", 0.3683, 0.102, 0.6839], ["O", 0.031, 0.8645, 0.8382], ["O", 0.8705, 0.6627, 0.7863], ["O", 0.3331, 0.1632, 0.9641], ["Sn", 0.2488, 0.493, 0.8814], ["Sn", 0.8345, 0.691, 0.8287], ["O", 0.2591, 0.5452, 0.6874], ["O", 0.4965, 0.9991, 0.9641], ["O", 0.2309, 0.7045, 0.743], ["Sn", 0.6795, 0.6377, 0.6481], ["O", 0.6718, 0.835, 0.6229], ["Sn", 0.0056, 0.355, 0.9389], ["Sn", 0.9374, 0.0565, 0.6975], ["O", 0.3583, 0.6516, 0.9622], ["O", 0.1522, 0.8298, 0.6224], ["Sn", 0.0103, 0.6759, 0.648], ["O", 0.0009, 0.007, 0.6202], ["Sn", 0.6342, 0.1505, 0.8071], ["Sn", 0.6039, 0.7938, 0.7068], ["O", 0.6951, 0.7603, 0.8183], ["Sn", 0.6452, 0.8579, 0.7846], ["O", 0.1614, 0.7805, 0.6841], ["Sn", 0.9637, 0.5409, 0.882], ["Sn", 0.0305, 0.1157, 0.7662], ["Sn", 0.2637, 0.6614, 0.8244], ["O", 0.883, 0.1356, 0.7308], ["Sn", 0.7919, 0.4996, 0.9431], ["O", 0.0997, 0.0794, 0.7286], ["O", 0.0204, 0.7805, 0.7361], ["O", 0.3198, 0.1575, 0.6215], ["O", 0.1711, 0.8345, 0.964], ["O", 0.7148, 0.5449, 0.7318], ["O", 0.007, 0.0067, 0.9659], ["O", 0.852, 0.6767, 0.6734], ["O", 0.6185, 0.4308, 0.6709], ["O", 0.8571, 0.9167, 0.7733], ["Si", 0.7018, 0.703, 0.9056], ["O", 0.6075, 0.1841, 0.8476], ["O", 0.355, 0.0188, 0.7344], ["O", 0.2981, 0.85, 0.8414], ["O", 0.6585, 0.3316, 0.9653], ["O", 0.0206, 0.2125, 0.67], ["O", 0.6762, 0.8546, 0.966], ["O", 0.9794, 0.2557, 0.7801], ["O", 0.1776, 0.3378, 0.6208], ["O", 0.6166, 0.0226, 0.7669], ["O", 0.0327, 0.7369, 0.8971], ["O", 0.7536, 0.3204, 0.7844], ["O", 0.8457, 0.1716, 0.9643], ["O", 0.1919, 0.8445, 0.7852], ["Sn", 0.1744, 0.9533, 0.7079], ["Sn", 0.7747, 0.4751, 0.6995], ["O", 0.4885, 0.8868, 0.7165], ["O", 0.7069, 0.7189, 0.8702], ["O", 0.1494, 0.3445, 0.9646], ["O", 0.5368, 0.6548, 0.6738], ["O", 0.7186, 0.5635, 0.9111], ["Sn", 0.8435, 0.2732, 0.7521], ["Si", 0.4286, 0.5745, 0.9416], ["Si", 0.0165, 0.1412, 0.885], ["O", 0.9985, 0.5183, 0.6225], ["O", 0.7225, 0.968, 0.6791], ["O", 0.3232, 0.4579, 0.9178], ["O", 0.5042, 0.5153, 0.6221], ["O", 0.1119, 0.5104, 0.9096], ["O", 0.8929, 0.0416, 0.8623], ["Sn", 0.818, 0.7406, 0.7479], ["O", 0.6399, 0.3229, 0.6206], ["O", 0.3831, 0.6074, 0.8494], ["O", 0.9563, 0.5036, 0.6806], ["Sn", 0.6942, 0.8882, 0.8543], ["Sn", 0.1414, 0.1575, 0.6459], ["Sn", 0.6718, 0.022, 0.6422], ["O", 0.1013, 0.5578, 0.7983], ["O", 0.5564, 0.6876, 0.92], ["O", 0.3295, 0.3216, 0.6634], ["O", 0.6819, 0.9938, 0.8189]]}, "definitions": "The barrier for holes is the channel's valence edge less the insulator's, and that for electrons is the insulator's conduction edge less the channel's. By our own rule, the glass's valence edge passes over one filled level for every 20 anions, which in oxides usually puts it 0.2 to 0.7 eV under the highest, and with nitrogen can put it further. Its conduction edge passes over up to as many empty levels that are spread over fewer than ten atoms.", "run_times": ["r²SCAN and HSE06 on the channel's crystal (8 atoms): 8 s on 16 vCPUs (Intel Xeon).", "melt, quench and vibrations of the glass with PET-MAD, 6 runs (111 atoms): 1,186 to 2,713 s each on 4 vCPUs (AMD EPYC, Intel Xeon).", "r²SCAN relaxation of the glass in the DFT code, 6 runs (111 atoms): 157 to 743 s each on 16 vCPUs (AMD EPYC, Intel Xeon).", "levels of the glass in the DFT code, once with HSE06 and twice with dielectric-dependent PBE0, 6 runs (111 atoms): 330 to 728 s each on 16 vCPUs (AMD EPYC, Intel Xeon).", "melt and quench of the insulator on the channel with PET-MAD, 10 runs (282 atoms): 537 to 2,251 s each on 16 vCPUs (AMD EPYC, Intel Xeon).", "r²SCAN relaxation of the stack in the DFT code, 10 runs (378 atoms): 231 to 531 s each on 16 vCPUs (Intel Xeon)."]}